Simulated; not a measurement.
{"formula": "SrGaS3", "space_group": "P-1", "property": "effective masses", "method": {"name": "r²SCAN without spin–orbit coupling or phonons, as the bare bands' conductivity masses, averaged over each edge's carriers at 300 K", "program": "The DFT code and BoltzTraP2 26.3.1", "known_error": "In our tests against HSE06 with spin–orbit coupling, r²SCAN's mean masses were 8% off for the electrons of 12 semiconductors and 13% off for the holes of nine, which were mostly too light."}, "notes": ["A carrier's mass is the harmonic mean over directions.", "The distance to the next band is the least at one k-point, among the states within 0.1 eV of the edge.", "Coordinates of k are in the reciprocal axes of the conventional cell.", "The remaining notes are on the crystal's structure and ground state.", "The gap in r²SCAN is typically 20 to 30% too narrow, by our tests."], "structure": {"cell": {"a": 4.59, "b": 7.247, "c": 7.345, "alpha": 81.73, "beta": 84.58, "gamma": 85.36}, "sites": [["Sr", "2i", 0.2412, 0.3371, 0.3013], ["Ga", "2i", 0.0532, 0.1333, 0.8158], ["S", "2i", 0.1812, 0.9199, 0.4417], ["S", "2i", 0.2345, 0.8357, 0.9166], ["S", "2i", 0.288, 0.386, 0.7034]], "relaxed_in": "r²SCAN", "starting_structure": "a calculated one from the Alexandria database"}, "values": {"electron_mass_mₑ": 0.96, "electron_masses_by_direction_mₑ": {"at 31° from [1−1−1]": 0.6, "at 19° from [101]": 1.1, "at 7° from [110]": 1.8}, "electron_density_of_states_mass_mₑ": 1.5, "effective_density_of_conduction_states_at_300_K_per_cm3": 4.5e+19, "conduction_bottom_at": "near k = (−0.1, 0.17, 0.14)", "distance_to_the_next_conduction_band_eV": 0.07, "hole_mass_mₑ": 2.0, "hole_masses_by_direction_mₑ": {"at 2° from a": 0.86, "at 9° from b": 4.0, "at 8° from the normal to the ab plane": 8.2}, "hole_density_of_states_mass_mₑ": 3.0, "effective_density_of_valence_states_at_300_K_per_cm3": 1.3e+20, "valence_top_at": "zone-boundary point k = (0.5, 0.5, 0)", "distance_to_the_next_valence_band_eV": 0.45}, "ground_state": {"method": "r²SCAN", "program": "dft", "energy_above_hull_meV_per_atom": 81, "magnetic_order": "none"}, "run_times": {"this_property": ["r²SCAN single point with band energies, 5 runs (10 atoms, 45 k-points): from 7 s (bands at 113 k-points) to 10 s (bands at 320 k-points) on 16 vCPUs (AMD EPYC), summing to 47 s.", "r²SCAN single point with band energies (10 atoms, 45 k-points, bands at 1 k-point): 8 s on 4 vCPUs (AMD EPYC).", "BoltzTraP2, band interpolation and Boltzmann transport (10 atoms, 4 bands, 614 irreducible k-points): 10 s on 4 vCPUs (AMD EPYC).", "Together these used 14 vCPU-minutes."]}}